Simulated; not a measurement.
{"formula": "Y6RuAg5", "space_group": "Cmmm", "property": "optical response and colour of a metal", "method": {"name": "r²SCAN", "program": "dft", "known_error": "In our tests on 21 metals, its reflectance near 633 nm missed the measured one by 4 percentage points in the median, but by 19 to 28 in copper, TiN and AuAl₂, and in an earlier test by 38 in VN."}, "notes": ["The spectrum is that of independent particles, without local fields or spin–orbit coupling. The free electrons' damping isn't calculated, but taken as 0.1 eV. The transitions between bands are smeared by 0.1 eV, and their lifetimes, which would smooth peaks and dips, are left out.", "A reflectance is a flat surface's at normal incidence, and the colour is that of its mirror reflection in daylight. They and ε are means over polarisations. The film is free-standing and has that mean ε, and the sunlight is AM1.5G. The sphere is far smaller than the wavelength, and a value for a range is a mean over photon energy. The dip is the lowest clear local minimum from 390 to 750 nm, and its place is only rough.", "r²SCAN puts the filled d bands of Ag too high, so any transitions from them begin too low, in a true metal by some tenths of an eV.", "The lowest plasmon is taken as the first energy at which ε₁ rises through zero with an ε₂ under 2, or under 5 if that zero is sharp. The strongest peak of energy loss can lie far higher. Over 8 eV ε₁ often grazes zero, so the plasmon can be many eV wide, and another zero could have counted. Its energy hasn't been tested against measurement."], "structure": {"cell": {"a": 5.075, "b": 15.2, "c": 7.176}, "sites": [["Y", "4k", 0, 0, 0.2361], ["Y", "8n", 0, 0.3406, 0.2426], ["Ru", "2b", 0.5, 0, 0], ["Ag", "2c", 0.5, 0, 0.5], ["Ag", "4i", 0, 0.1709, 0], ["Ag", "4j", 0, 0.1678, 0.5]], "relaxed_in": "r²SCAN", "starting_structure": "a calculated one from the Alexandria database"}, "values": {"unscreened_plasma_energy_of_free_electrons_eV": 4.21, "least_unscreened_plasma_energy_over_polarisations_eV": 3.78, "polarisation_of_plasmon_and_onset": "along c", "lowest_plasmon_eV": 11.54, "interband_onset_eV": null, "reflectance_percent": {"450 nm": 43, "550 nm": 44, "633 nm": 49, "650 nm": 49}, "permittivity_at_633_nm": {"ε1": -2.7, "ε2": 10}, "dip_in_reflectance": {"wavelength_nm": 390, "reflectance_percent": 32}, "interband_ε2": {"0.5 eV": 59, "0.75 eV": 30, "1 eV": 19, "1.25 eV": 11, "1.5 eV": 9.1, "2 eV": 9.8, "3 eV": 6.4, "5 eV": 6.7}, "plasmonic_quality_−ε1/ε2_at_633_nm": 0.27, "colour_CIELAB": {"L*": 73, "a*": 2, "b*": 3, "C*": 4}, "sunlight_absorbed_by_an_opaque_piece_percent": 40, "daylight_through_a_10_nm_film_percent": 42, "width_of_hyperbolic_range_eV": 0.0, "absorption_of_a_small_sphere_in_water_um2_per_um3": {"400 to 700 nm": 28, "700 to 1350 nm": 9.1}, "mean_interband_ε2_from_800_to_2500_nm": 22}, "ground_state": {"method": "r²SCAN", "program": "dft", "energy_above_hull_meV_per_atom": 13, "magnetic_order": "none"}, "notes_on_the_results": {"notes": ["The free electrons' plasma energy is 4.21 eV (4.3 along a, 3.8 along b and 4.5 along c). The plasmon is given for light polarised along c, where the crystal conducts best. That polarisation's ε₁ first rises through zero at 2.94 eV, but with an ε₂ of 6.6 that is too damped to count as a plasmon. The lowest zero that is sharp, or has little loss, is the plasmon at 11.54 eV.", "Up to 8 eV, the mean ε₂ of the transitions between bands has a local peak of 8.0 at 4.4 eV. For light polarised along c, the ε₂ of the transitions between bands is already over 1 at 0.3 eV, the lowest energy that is looked at, so no onset is given. A clear window, in which it stays under 1 just above the plasmon, is looked for only where the plasmon lies under 5 eV.", "The absorption of a small sphere of it in water has no strong, clear peak between 0.5 and 5 eV, but rises to 66 μm² per μm³ by 5 eV. The sphere's plasmon needs ε₁ near −3.5 and a small ε₂.", "From 5.10 eV to 5.23 eV, ε₁ is negative for one polarisation and positive for another, and that is the widest of several such stretches. But to count as hyperbolic it has to be larger in size than ε₂ in both, and no such range is 0.05 eV wide. Within that stretch it comes nearest at 5.16 eV, where ε is −0.53 + 6.2i along a, −0.51 + 6.8i along b and 0.06 + 6.6i along c."]}, "run_times": {"this_property": ["r²SCAN single point with independent-particle optics (12 atoms, 216 k-points, 108-point k-mesh for the optics, 204 bands, k·p interpolation between the k-points): 2.3 min on 4 vCPUs (AMD EPYC)."]}}